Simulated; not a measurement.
{"title": "Na dissolved in Ni₃Si", "series": ["Guests in Ni₃Si, between the sites", "Guests in Ni₃Si, on the Ni site", "Guests in Ni₃Si, on the Si site", "Na in silicides, between the sites", "Na in silicides, on a metal's site", "Na in silicides, on a non-metal's site"], "method": "Plane-wave PAW DFT in our DFT code, in a neutral periodic cell of the ideal crystal, of fixed size, at 0 K, with no zero-point energy or spin–orbit coupling. The learned potential PET-MAD-S 1.6 proposed starting structures, and gives none of the values. r²SCAN relaxed them with quicker settings: a 2×2×2 k-mesh, a smearing of 0.2 eV, coarser grids, larger cores for a host's late metals, and plane waves that fade out around 390 eV. r²SCAN's energies are single points at those structures, on a 7×7×7 mesh (interpolated from a coarser one) with that cutoff at 510 eV and a search for lower electronic and magnetic states, and are extrapolated from a smearing of 0.1 eV to none. PBEsol, RPBE and optB86b-vdW gave single points on the coarse mesh, with spin only where r²SCAN has moments and with those structures stretched to each one's own lattice, and take r²SCAN's correction for the mesh.", "definitions": "A solution energy is that of putting one guest atom in the crystal, and is positive where that costs energy. The guest comes from body-centred cubic Na. A removed host atom goes to a reservoir at either of two limits. Each is where the host meets that pure element (face-centred cubic Ni; diamond-cubic Si) or, if that comes first, where the other element's vacancies cost nothing. Each method has its own limits, which are named as in r²SCAN. These are outer bounds, which ignore antisites, the host's other compounds and any that the guest would form. A relaxation volume is by how much the defect would swell a free crystal, from the cell's pressure. The strain energy is roughly what that swelling would take off the solution energy, and hasn't been taken off. A route's highest saddle includes the making of any vacancy, and so is its activation energy in equilibrium, along its easiest direction. Routes and sites that aren't listed aren't compared, and may be lower.", "known_errors": "These solution energies haven't been checked against measurements. Interstitials' barriers in compounds haven't been checked against measurements. In compounds, activation energies were on average 51% off the measured ones, and 9 of 10 were too high. That misses our mark for the values. In tests, a final mesh 1.6 times as dense moved 9 solution energies by 0.03 eV on average (0.9% of their size, and 0.06 eV at most). Cells of twice the size moved 15 solution energies by 0.05 eV on average (1.4% of their size, and 0.19 eV at most). VASP in our DFT code's place moved 9 solution energies by 0.01 eV on average (0.3% of their size, and 0.03 eV at most).", "doubts": ["Some of these results are doubtful; see the notes after them."], "host": {"name": "Ni₃Si", "structure": "Cu₃Au type", "space_group": "Pm-3m (221)", "r²SCAN lattice constants, Å": [3.464, 3.464, 3.464], "r²SCAN bulk modulus, GPa": 240, "supercell": "108 sites, at least 10.39 Å from their images", "formation energy, eV per atom": {"r²SCAN": -0.43, "PBEsol": -0.53, "RPBE": -0.43, "optB86b-vdW": -0.45}, "r²SCAN mean Bader charges, e": {"Ni": -0.16, "Si": 0.47}, "r²SCAN chemical potentials, in eV from the pure elements'": {"Ni-rich": {"Ni": 0.0, "Si": -1.74}, "Si-rich": {"Ni": -0.58, "Si": 0.0}}}, "sites": {"on the Ni site": {"solution energy, eV": {"against pure Ni": {"r²SCAN": 3.09, "PBEsol": 3.2, "RPBE": 2.96, "optB86b-vdW": 2.88}, "Ni-rich": {"r²SCAN": 3.09, "PBEsol": 3.2, "RPBE": 2.96, "optB86b-vdW": 2.88}, "Si-rich": {"r²SCAN": 2.51, "PBEsol": 2.5, "RPBE": 2.39, "optB86b-vdW": 2.28}}, "agreement": "r²SCAN, PBEsol, RPBE and optB86b-vdW put its value against pure Ni from 2.88 to 3.20 eV, a spread of 10% of r²SCAN's value.", "in r²SCAN": {"guest's nearest atoms' distances, Å": {"Ni": [2.5, 2.5, 2.5, 2.5, 2.5, 2.5, 2.5, 2.5], "Si": [2.6, 2.6, 2.6, 2.6]}, "guest's Bader charge, e": 0.73, "guest's Bader volume, Å³": 5.8, "guest's moment, μB": 0.0, "relaxation volume, Å³": 7.4, "those distances in the perfect crystal, Å": {"Si": [2.45, 2.45, 2.45, 2.45], "Ni": [2.45, 2.45, 2.45, 2.45, 2.45, 2.45, 2.45, 2.45]}, "guest's distance from the site, Å": 0.0, "largest move of a host atom, Å": 0.16, "strain energy of the fixed cell, eV": 0.04, "atoms around the guest (x y z from it, Å)": "Ni -1.76 0.00 1.77; Ni 1.77 0.00 1.77; Ni -1.76 0.00 -1.77; Ni 0.00 -1.76 1.77; Ni 0.00 -1.76 -1.77; Ni 0.00 1.76 1.77; Ni 0.00 1.76 -1.77; Ni 1.77 0.00 -1.77; Si -1.84 -1.84 0.00; Si -1.84 1.84 0.00; Si 1.84 -1.84 0.00; Si 1.84 1.84 0.00; Ni -3.42 0.00 0.00; Ni 0.00 3.42 0.00; Ni 0.00 -3.42 0.00; Ni 3.42 0.00 0.00; Ni 0.00 0.00 3.46; Ni 0.00 0.00 -3.46"}}, "on the Si site": {"solution energy, eV": {"against pure Si": {"r²SCAN": 4.02, "PBEsol": 4.46, "RPBE": 3.88, "optB86b-vdW": 3.9}, "Ni-rich": {"r²SCAN": 2.28, "PBEsol": 2.34, "RPBE": 2.18, "optB86b-vdW": 2.09}, "Si-rich": {"r²SCAN": 4.02, "PBEsol": 4.46, "RPBE": 3.88, "optB86b-vdW": 3.9}}, "agreement": "r²SCAN, PBEsol, RPBE and optB86b-vdW put its value against pure Si from 3.88 to 4.46 eV, a spread of 14% of r²SCAN's value.", "in r²SCAN": {"guest's nearest atoms' distances, Å": {"Ni": [2.54, 2.54, 2.54, 2.54, 2.54, 2.54, 2.54, 2.54, 2.54, 2.54, 2.54, 2.54]}, "guest's Bader charge, e": 0.73, "guest's Bader volume, Å³": 6.0, "guest's moment, μB": -0.01, "relaxation volume, Å³": 6.2, "those distances in the perfect crystal, Å": {"Ni": [2.45, 2.45, 2.45, 2.45, 2.45, 2.45, 2.45, 2.45, 2.45, 2.45, 2.45, 2.45]}, "guest's distance from the site, Å": 0.0, "largest move of a host atom, Å": 0.09, "strain energy of the fixed cell, eV": 0.03, "atoms around the guest (x y z from it, Å)": "Ni 0.00 -1.80 1.80; Ni -1.80 -1.80 0.00; Ni -1.80 0.00 1.80; Ni 1.80 -1.80 0.00; Ni 0.00 -1.80 -1.80; Ni 1.80 0.00 1.80; Ni -1.80 0.00 -1.80; Ni 0.00 1.80 1.80; Ni -1.80 1.80 0.00; Ni 1.80 0.00 -1.80; Ni 1.80 1.80 0.00; Ni 0.00 1.80 -1.80; Si 0.00 -3.41 0.00; Si 0.00 0.00 3.41; Si -3.41 0.00 0.00; Si 3.41 0.00 0.00; Si 0.00 0.00 -3.41; Si 0.00 3.41 0.00"}}, "added, as an interstitial": {"solution energy, eV": {"r²SCAN": 6.2, "PBEsol": 6.27, "RPBE": 5.57, "optB86b-vdW": 5.64}, "agreement": "r²SCAN, PBEsol, RPBE and optB86b-vdW put it from 5.57 to 6.27 eV, a spread of 11% of r²SCAN's value.", "in r²SCAN": {"form": "The guest is on a site of Ni, 0.11 Å from its centre. Empty or shared site: Ni (2.3 Å from the guest). An atom of Ni (2.6 Å from the guest) lies off the sites, 2.05 Å from an atom of Ni. An atom of Ni (2.6 Å from the guest) lies off the sites, 2.05 Å from an atom of Ni.", "guest's nearest atoms' distances, Å": {"Ni": [2.54, 2.55, 2.55, 2.55, 2.56, 2.56, 2.57, 2.57, 2.58, 3.3], "Si": [2.65, 2.65, 2.65, 2.65]}, "guest's Bader charge, e": 0.74, "guest's Bader volume, Å³": 5.9, "guest's moment, μB": 0.0, "relaxation volume, Å³": 25.8, "atoms around the guest (x y z from it, Å)": "Ni 0.00 1.89 -1.70; Ni 0.00 -1.71 1.89; Ni -1.86 -1.71 0.38; Ni 1.86 -1.71 0.38; Ni 1.76 1.86 0.06; Ni -1.76 1.86 0.06; Ni -1.03 -1.66 -1.67; Ni 1.03 -1.66 -1.67; Ni 0.00 1.83 1.81; Si -1.93 0.32 -1.78; Si 1.93 0.32 -1.78; Si -1.84 0.09 1.91; Si 1.84 0.09 1.91; Ni 0.00 0.04 -3.30; Ni 0.00 -3.33 0.01; Ni -3.44 0.10 0.08; Ni 3.44 0.10 0.08; Ni 0.00 0.08 3.48", "strain energy of the fixed cell, eV": 0.45}}}, "compared": {"Ni-rich": {"lowest of these sites": {"r²SCAN": "Si site", "PBEsol": "Si site", "RPBE": "Si site", "optB86b-vdW": "Si site"}, "each route's highest saddle over the guest on its lowest site, eV": {"as an interstitial": {"r²SCAN": 5.59, "PBEsol": 5.58, "RPBE": 4.96, "optB86b-vdW": 5.13}, "by Ni vacancies": {"r²SCAN": 3.22, "PBEsol": 3.39, "RPBE": 2.88, "optB86b-vdW": 3.06}}, "lowest of these routes": {"r²SCAN": "by Ni vacancies", "PBEsol": "by Ni vacancies", "RPBE": "by Ni vacancies", "optB86b-vdW": "by Ni vacancies"}}, "Si-rich": {"lowest of these sites": {"r²SCAN": "Ni site", "PBEsol": "Ni site", "RPBE": "Ni site", "optB86b-vdW": "Ni site"}, "each route's highest saddle over the guest on its lowest site, eV": {"as an interstitial": {"r²SCAN": 5.36, "PBEsol": 5.42, "RPBE": 4.74, "optB86b-vdW": 4.95}, "by Ni vacancies": {"r²SCAN": 1.83, "PBEsol": 1.82, "RPBE": 1.53, "optB86b-vdW": 1.67}}, "lowest of these routes": {"r²SCAN": "by Ni vacancies", "PBEsol": "by Ni vacancies", "RPBE": "by Ni vacancies", "optB86b-vdW": "by Ni vacancies"}}}, "notes_on_the_results": {"doubts": ["The route by Ni vacancies has doubts, which its own record lists."]}, "run_times": ["r²SCAN relaxation of the perfect supercell, in our DFT code (108 atoms): 38 s on 16 vCPUs (AMD EPYC).", "r²SCAN single points at the full cutoff, on the fine mesh with a search for lower electronic states, and on the coarse mesh, in our DFT code, 7 runs (108 to 109 atoms): 54 to 81 s each on one H100.", "single points in PBEsol, RPBE, optB86b-vdW, in our DFT code, 4 runs (108 to 109 atoms): 15 to 65 s each on one H100.", "relaxations of a reference crystal or molecule in each functional, in our DFT code, 8 runs (1 to 8 atoms): 6 to 20 s each on 8 vCPUs (AMD EPYC).", "a search for single sites' forms with the learned potential PET-MAD-S 1.6, which only proposes structures, 2 runs (108 atoms): 91 to 186 s each on 4 vCPUs (AMD EPYC, Intel Xeon).", "r²SCAN relaxations of one site, in our DFT code, 2 runs (108 atoms): 65 to 81 s each on 8 vCPUs (Intel Xeon 6975P-C).", "a search for forms and paths with the learned potential PET-MAD-S 1.6, which only proposes structures (109 atoms): 5,371 s on 8 vCPUs (AMD EPYC).", "a stretch of the search for the lowest path, which is many r²SCAN relaxations and elastic bands, in our DFT code (109 atoms): 703 s on one H100."]}